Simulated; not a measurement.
{"formula": "ZrO2", "space_group": "P4_2/nmc", "property": "a dopant's or impurity's charge states, levels and formation energy", "of": {"defect": "Ni on Zr's site"}, "series": ["Guests on Zr's site in ZrO2 (P4_2/nmc)", "Ni on Zr's site in different crystals"], "results": {"r²SCAN": {"method": {"name": "r²SCAN supercell at one k-point, searched from several starting structures in PBEsol, corrected for its size, and set against HSE06's band edges, with the energies of the states that are stable or nearly so from a larger supercell of 144 atoms", "program": "VASP 6.6.1 for the supercells and the alignment of the band edges, and our DFT code for the host's permittivities, gap in HSE06 and competing phases, with our own scripts for the search, the relaxations and the size correction", "known_error": "As it's run here, against 45 measured levels of 3d metals on a site (19 in Si or Ge), this method was 0.21 eV off on average, or 17% of the gap (101% at worst), and mostly too high, where guessing mid-gap is 24% off. Any that it didn't find in the gap (8) count as at its edge. That missed our pass mark, since it often mistook the change from one guest to another. As it's run here, 30 levels of 3d metals were 0.19 eV from measured ones on average, or 22% of their mean depth, and mostly too high. Any that it didn't find in the gap (1) count as at its edge. The tests of the method as it's run here weren't blind: the calculation, and our rules for which values count, were refined after results on those cases had been seen, though nothing was fitted to them. With earlier builds and no larger supercell, a blind test passed our mark on 28 levels of Ti to Cu, nearly all in tetrahedral semiconductors, whose depths were 0.18 eV from measured ones on average (21% of the mean depth), though both in gaps of over 3.5 eV were 0.8 eV too high. Formation energies were checked only for 8 interstitial 3d metals in Si, and were 0.43 eV (16%) from measured ones on average, and mostly too low.", "formation_energies": "They are VASP's, all lowered by 0.14 eV, which is our DFT code's difference from it on single points at a charge of −2, each with its own elements. That is because VASP's PAW files here are lighter. At a charge of +6 the shifted energy still lies about 0.31 eV above our DFT code's."}, "values": {"host_band_gap_in_HSE06_eV": 5.71, "stable_charges": [5, 4, -1, -2, -3, -4], "further_charges_may_be_stable": true, "transition_levels": [{"charges": "+5/+4", "above_valence_band_eV": 0.93, "below_conduction_band_eV": 4.78}, {"charges": "+4/-1", "above_valence_band_eV": 1.55, "below_conduction_band_eV": 4.16}, {"charges": "-1/-2", "above_valence_band_eV": 2.31, "below_conduction_band_eV": 3.4}, {"charges": "-2/-3", "above_valence_band_eV": 4.84, "below_conduction_band_eV": 0.87}, {"charges": "-3/-4", "above_valence_band_eV": 5.19, "below_conduction_band_eV": 0.52}], "formation_energy_with_fermi_level_at_valence_band_top_eV": {"+5": -4.28, "+4": -3.35, "+3": -1.59, "+2": -0.14, "+1": 1.39, "0": 2.9, "-1": 4.41, "-2": 6.73, "-3": 11.56, "-4": 16.75}, "formation_energy_with_fermi_level_in_mid_gap_eV": 1.02, "growth_for_these_energies": {"favours_the_defect": "most", "chemical_potentials_from_elements_at_0_K_eV": {"Ni": -1.31, "Zr": -8.96}, "in_equilibrium_with": ["O₂ gas at 1000 K and 1 bar", "solid NiO from the Materials Project"]}, "unpaired_electrons": {"+5": 1, "+4": 0, "-1": 3, "-2": 2, "-3": 1, "-4": null}, "capture_of_a_carrier": {"charge_before": -1, "captures": "electron", "zero_phonon_line_eV": 3.4, "relaxation_energy_eV": 1.0, "mean_phonon_energy_meV": 54, "huang_rhys_factor": 18.3, "classical_barrier_to_nonradiative_capture_eV": 1.44, "emission_peak_if_radiative_eV": 2.4, "emission_width_at_300_K_eV": 0.62}}, "bader_charges": {"method": "Bader's partition of r²SCAN's density in our DFT code, on VASP's structures and spins, in units of e. They are usually much smaller than formal charges.", "by_the_cell's_charge": {"+6": {"guest": 1.65, "atom_that_it_replaces": 2.7, "nearest_neighbours": [{"element": "O", "count": 6, "mean_charge": -0.81, "in_the_perfect_crystal": -1.35}]}, "+5": {"guest": 1.63, "atom_that_it_replaces": 2.7, "nearest_neighbours": [{"element": "O", "count": 6, "mean_charge": -0.9, "in_the_perfect_crystal": -1.35}]}, "+4": {"guest": 1.63, "atom_that_it_replaces": 2.7, "nearest_neighbours": [{"element": "O", "count": 6, "mean_charge": -0.95, "in_the_perfect_crystal": -1.35}]}, "−1": {"guest": 1.57, "atom_that_it_replaces": 2.7, "nearest_neighbours": [{"element": "O", "count": 4, "mean_charge": -1.27, "in_the_perfect_crystal": -1.35}]}, "−2": {"guest": 1.33, "atom_that_it_replaces": 2.7, "nearest_neighbours": [{"element": "O", "count": 6, "mean_charge": -1.33, "in_the_perfect_crystal": -1.35}]}, "−3": {"guest": 0.77, "atom_that_it_replaces": 2.7, "nearest_neighbours": [{"element": "O", "count": 4, "mean_charge": -1.34, "in_the_perfect_crystal": -1.35}]}, "−4": {"guest": 0.35, "atom_that_it_replaces": 2.7, "nearest_neighbours": [{"element": "O", "count": 2, "mean_charge": -1.33, "in_the_perfect_crystal": -1.35}]}}}, "second_code": {"method": "Our DFT code repeated the stable states in r²SCAN as single points on VASP's structures and spins, with its own PAW files and its own energies of the elements. It then searched each for a lower electronic state, with the spin free and the atoms held. The structures, the band edges, any change in a larger supercell and any hydrogen-like estimate are taken from the first calculation, so those aren't checked.", "levels_above_valence_band": {"(+5/+4)": {"VASP_eV": 0.93, "dft_eV": 1.03, "difference_as_percent_of_the_gap": 1.8}, "(+4/−1)": {"VASP_eV": 1.55, "dft_eV": 1.58, "difference_as_percent_of_the_gap": 0.5}, "(−1/−2)": {"VASP_eV": 2.31, "dft_eV": 2.33, "difference_as_percent_of_the_gap": 0.3}, "(−2/−3)": {"VASP_eV": 4.84, "dft_eV": 4.86, "difference_as_percent_of_the_gap": 0.4}, "(−3/−4)": {"VASP_eV": 5.19, "dft_eV": 5.18, "difference_as_percent_of_the_gap": -0.1}}, "formation_energy_from_the_elements_in_mid_gap": {"VASP_eV": 8.81, "dft_eV": 8.67, "difference_as_percent": -1.6}, "search_by_charge": {"+6": "It found no state more than 0.05 eV lower.", "+5": "It found no state more than 0.05 eV lower.", "+4": "It found no state more than 0.05 eV lower.", "−1": "It found no state more than 0.05 eV lower.", "−2": "It found no state more than 0.05 eV lower.", "−3": "It found no state more than 0.05 eV lower.", "−4": "It found no state more than 0.05 eV lower."}}, "g0w0": {"method": "Our DFT code ran G₀W₀ from r²SCAN, without spin–orbit coupling, on the host's own cell, with a k-mesh of 4×4×3, and on the defect's closed shells, with the supercell's 60 sites and one k-point. A closed shell's quasiparticle gives the level with the atoms held, and our own code corrects that for the cell's size, taking its charge as a point. VASP's energy of the relaxation that follows is added where an electron leaves, and subtracted where one arrives. A level that takes several electrons at once is the mean of its steps. These levels weren't converged in the cell's size or checked against measurements, and a d or f level can depend strongly on the functional from which G₀W₀ starts.", "host's_gap_eV": 6.01, "levels": {"(+5/+4)": {"r²SCAN's_level_as_percent_of_HSE06's_gap": 16, "G₀W₀'s_level_above_its_valence_band_eV": 0.69, "as_percent_of_its_gap": 12, "steps": [{"from_charge": 4, "to_charge": 5, "G₀W₀'s_level_with_the_atoms_held_eV": 0.1, "r²SCAN's_relaxation_energy_eV": 1.24, "change_in_a_larger_supercell_eV": -0.65}]}, "(−3/−4)": {"r²SCAN's_level_as_percent_of_HSE06's_gap": 91, "G₀W₀'s_level_above_its_valence_band_eV": 5.39, "as_percent_of_its_gap": 90, "steps": [{"from_charge": -4, "to_charge": -3, "G₀W₀'s_level_with_the_atoms_held_eV": 3.91, "r²SCAN's_relaxation_energy_eV": 1.42, "change_in_a_larger_supercell_eV": 0.05}]}}}}, "HSE06": {"method": {"name": "HSE06 supercell at one k-point, with the atoms relaxed from where r²SCAN left them after a search in PBEsol, and also from where the other hybrid did, and corrected for its size, with r²SCAN's changes of energy in a larger supercell of 144 atoms", "program": "Our DFT code, after the semilocal runs in VASP 6.6.1, with our own scripts for the search, the relaxations and the size correction", "known_error": "As it's run here, against 45 measured levels of 3d metals on a site (19 in Si or Ge), this method was 0.18 eV off on average, or 16% of the gap (101% at worst), where guessing mid-gap is 24% off. Any that it didn't find in the gap (7) count as at its edge. That missed our pass mark, since it often mistook the change from one guest to another. As it's run here, 30 levels of 3d metals were 0.18 eV from measured ones on average, or 21% of their mean depth. Any that it didn't find in the gap (5) count as at its edge. The tests of the method as it's run here weren't blind: the calculation, and our rules for which values count, were refined after results on those cases had been seen, though nothing was fitted to them."}, "values": {"host_band_gap_eV": 5.71, "stable_charges": null, "transition_levels": [{"charges": "+4/+3", "above_valence_band_eV": 1.23, "below_conduction_band_eV": 4.48}, {"charges": "+3/+1", "above_valence_band_eV": 1.56, "below_conduction_band_eV": 4.14}, {"charges": "+1/-1", "above_valence_band_eV": 1.63, "below_conduction_band_eV": 4.08}, {"charges": "-1/-2", "above_valence_band_eV": 1.9, "below_conduction_band_eV": 3.81}, {"charges": "-2/-3", "above_valence_band_eV": 5.0, "below_conduction_band_eV": 0.71}, {"charges": "-3/-4", "above_valence_band_eV": 5.34, "below_conduction_band_eV": 0.37}], "capture_of_a_carrier": {"charge_before": -1, "captures": "electron", "zero_phonon_line_eV": 3.81, "relaxation_energy_eV": 1.22, "mean_phonon_energy_meV": 62, "huang_rhys_factor": 19.7, "classical_barrier_to_nonradiative_capture_eV": 1.37, "emission_peak_if_radiative_eV": 2.59, "emission_width_at_300_K_eV": 0.71}}}, "DD-RSH-CAM": {"method": {"name": "DD-RSH-CAM supercell at one k-point, with the atoms relaxed from where r²SCAN left them after a search in PBEsol, and also from where the other hybrid did, and corrected for its size, with r²SCAN's changes of energy in a larger supercell of 144 atoms", "program": "Our DFT code, after the semilocal runs in VASP 6.6.1, with our own scripts for the search, the relaxations and the size correction", "known_error": "As it's run here, against 42 measured levels of 3d metals on a site (19 in Si or Ge), this method was 0.23 eV off on average, or 19% of the gap (89% at worst), where guessing mid-gap is 24% off. Any that it didn't find in the gap (7) count as at its edge. That missed our pass mark, since it often mistook the change from one guest to another. It gave no value for 3 more. As it's run here, 27 levels of 3d metals were 0.44 eV from measured ones on average, or 51% of their mean depth. We count that as a miss. Any that it didn't find in the gap (7) count as at its edge. It gave no value for 3 more, which may be the harder ones. The tests of the method as it's run here weren't blind: the calculation, and our rules for which values count, were refined after results on those cases had been seen, though nothing was fitted to them."}, "values": {"host_band_gap_eV": 6.64, "stable_charges": [1, -2, -4], "further_charges_may_be_stable": true, "transition_levels": [{"charges": "+1/-2", "above_valence_band_eV": 2.22, "below_conduction_band_eV": 4.42}, {"charges": "-2/-4", "above_valence_band_eV": 6.2, "below_conduction_band_eV": 0.44}]}}}, "formation_energy_from_the_elements_in_mid_gap": {"about": "The guest comes from its element at 0 K, and any atom that it replaces returns to its own, so no compound limits their chemical potentials. The Fermi level is in the middle of HSE06's gap, and each method has its own lowest charge there. The elements have r²SCAN's structures and magnetic orders in each method, but for weak moments and moves worth under 0.05 eV, and any change that r²SCAN found in a larger supercell is added in each. Unless it's noted otherwise, the r²SCAN and rev-vdW-DF2 values are VASP's, shifted by our DFT code's difference from it on single points in r²SCAN. The HSE06 value comes from the same code and supercells as its levels, with no dispersion forces. The rev-vdW-DF2 value comes from single points in VASP on r²SCAN's structures and spins, at each charge within 0.5 eV of the lowest in r²SCAN. HSE06's and rev-vdW-DF2's formation energies haven't been checked against measurements.", "r²SCAN": {"program": "VASP, shifted towards our DFT code", "charge": -2, "energy_eV": 8.67}, "HSE06": {"no_value": "It isn't settled in this method."}, "rev-vdW-DF2": {"program": "VASP, shifted towards our DFT code", "charge": -2, "energy_eV": 9.0}, "agreement": {"on_the_sign": "they agree", "spread_eV": 0.33, "spread_as_percent_of_the_mean_size": 4}}, "explaining_quantities": {"about": "These are for the first supercell, and the charges that came out stable, except those whose energy is only an estimate. Each functional relaxes from the last one's structure, and stops once it's predicted to gain under 8 meV more (16 in r²SCAN, after its first step), so distances may be a few hundredths of an Å off its own minimum, or still the last one's. One k-point can split bonds that should be equal, by as much as 6% for a soft centre in a narrow gap, and so a splitting of that size doesn't show a real distortion. A guest's move off its site may be false too. Orbitals are Kohn–Sham ones at the supercell's one k-point, which misses the band edges, and count from that functional's own valence-band top with no correction for the cell's charge, so they aren't transition levels. The nearest atoms needn't all be bonded.", "host_band_edges_on_r²SCAN's_structure_with_the_mean_potentials_aligned": {"r²SCAN": {"valence_band_top_eV": 0.0, "conduction_band_bottom_eV": 4.59}, "HSE06": {"valence_band_top_eV": -0.72, "conduction_band_bottom_eV": 4.99}}, "host_static_permittivity_in_r²SCAN_principal_values": [18.0, 76.2, 76.2], "r²SCAN": {"moments_and_shares": "within VASP's atomic spheres", "nearest_atoms_of_the_replaced_atom_Å": {"O": [2.08, 2.08, 2.08, 2.08, 2.39, 2.39, 2.39, 2.39]}, "by_charge": {"+6": {"is_settled": false, "nearest_atoms_Å": {"O": [1.82, 1.82, 1.82, 1.84, 1.9, 2.57, 2.68]}, "guest_off_its_site_Å": 0.53, "largest_move_of_a_host_atom_Å": 1.25, "the_cell's_moment_μB": 2, "moment_on_the_guest_μB": 0.11, "highest_filled_orbital": {"eV": 0.47, "percent_on_the_guest": 9}, "lowest_empty_orbital": {"eV": 1.02, "percent_on_the_guest": 14}}, "+5": {"nearest_atoms_Å": {"O": [1.82, 1.82, 1.83, 1.94, 2.56, 2.71]}, "guest_off_its_site_Å": 0.5, "largest_move_of_a_host_atom_Å": 1.26, "the_cell's_moment_μB": 1, "moment_on_the_guest_μB": 0.02, "highest_filled_orbital": {"eV": 0.46, "percent_on_the_guest": 23}, "lowest_empty_orbital": {"eV": 1.52, "percent_on_the_guest": 6}}, "+4": {"nearest_atoms_Å": {"O": [1.97, 2.64, 2.76]}, "guest_off_its_site_Å": 0.43, "largest_move_of_a_host_atom_Å": 1.28, "the_cell's_moment_μB": 0, "highest_filled_orbital": {"eV": 0.45, "percent_on_the_guest": 11}, "lowest_empty_orbital": {"eV": 2.1, "percent_on_the_guest": 54}}, "-1": {"no_atom_moved_in_this_functional": true, "nearest_atoms_Å": {"O": [1.92, 1.93, 1.93, 1.93, 2.63, 2.63, 2.64, 2.65]}, "guest_off_its_site_Å": 0.0, "largest_move_of_a_host_atom_Å": 0.27, "the_cell's_moment_μB": 3, "moment_on_the_guest_μB": 1.98, "highest_filled_orbital": {"eV": 0.05, "percent_on_the_guest": 24}, "lowest_empty_orbital": {"eV": 1.8, "percent_on_the_guest": 73}}, "-2": {"no_atom_moved_in_this_functional": true, "nearest_atoms_Å": {"O": [2.0, 2.0, 2.13, 2.13, 2.23, 2.24, 2.89, 2.89]}, "guest_off_its_site_Å": 0.31, "largest_move_of_a_host_atom_Å": 0.32, "the_cell's_moment_μB": 2, "moment_on_the_guest_μB": 1.69, "highest_filled_orbital": {"eV": 1.34, "percent_on_the_guest": 81}, "lowest_empty_orbital": {"eV": 3.97, "percent_on_the_guest": 84}}, "-3": {"nearest_atoms_Å": {"O": [1.91, 1.91, 2.0, 2.0], "Zr": [2.91, 2.91, 2.94, 2.94]}, "guest_off_its_site_Å": 1.18, "largest_move_of_a_host_atom_Å": 0.22, "the_cell's_moment_μB": 1, "moment_on_the_guest_μB": 0.93, "highest_filled_orbital": {"eV": 2.45, "percent_on_the_guest": 92}, "lowest_empty_orbital": {"eV": 4.73, "percent_on_the_guest": 2}}, "-4": {"is_settled": false, "nearest_atoms_Å": {"O": [1.83, 1.83, 2.34, 2.35], "Zr": [2.71, 2.78, 2.78, 2.84]}, "guest_off_its_site_Å": 1.36, "largest_move_of_a_host_atom_Å": 0.39, "the_cell's_moment_μB": 0, "highest_filled_orbital": {"eV": 3.12, "percent_on_the_guest": 76}, "lowest_empty_orbital": {"eV": 4.65, "percent_on_the_guest": 14}}}}, "HSE06": {"moments_and_shares": "Hirshfeld's and Voronoi's, in our DFT code", "nearest_atoms_of_the_replaced_atom_Å": {"O": [2.07, 2.07, 2.07, 2.07, 2.4, 2.4, 2.4, 2.4]}, "by_charge": {"+6": {"is_settled": false, "nearest_atoms_Å": {"O": [1.8, 1.83, 1.84, 1.85, 2.54, 2.74]}, "guest_off_its_site_Å": 0.58, "largest_move_of_a_host_atom_Å": 1.23, "the_cell's_moment_μB": 2, "moment_on_the_guest_μB": 0.0, "highest_filled_orbital": {"eV": 0.3, "percent_on_the_guest": 3}, "lowest_empty_orbital": {"eV": 2.68, "percent_on_the_guest": 4}}, "+4": {"is_settled": false, "nearest_atoms_Å": {"O": [1.83, 1.85, 1.97, 2.64, 2.75]}, "guest_off_its_site_Å": 0.44, "largest_move_of_a_host_atom_Å": 1.3, "the_cell's_moment_μB": 0, "highest_filled_orbital": {"eV": 0.43, "percent_on_the_guest": 3}, "lowest_empty_orbital": {"eV": 3.47, "percent_on_the_guest": 49}}, "+3": {"is_settled": false, "nearest_atoms_Å": {"O": [1.89, 1.89, 2.12, 2.31, 2.61, 2.76]}, "guest_off_its_site_Å": 0.41, "largest_move_of_a_host_atom_Å": 1.32, "the_cell's_moment_μB": 1, "moment_on_the_guest_μB": 0.94, "highest_filled_orbital": {"eV": 0.33, "percent_on_the_guest": 15}, "lowest_empty_orbital": {"eV": 3.41, "percent_on_the_guest": 49}}, "+1": {"is_settled": false, "nearest_atoms_Å": {"O": [1.89, 2.04, 2.27, 2.74, 2.77, 2.88]}, "guest_off_its_site_Å": 0.27, "largest_move_of_a_host_atom_Å": 1.37, "the_cell's_moment_μB": 3, "moment_on_the_guest_μB": 2.14, "highest_filled_orbital": {"eV": -0.01, "percent_on_the_guest": 0}, "lowest_empty_orbital": {"eV": 3.12, "percent_on_the_guest": 69}}, "-1": {"is_settled": false, "nearest_atoms_Å": {"O": [1.91, 1.91, 1.91, 1.91, 2.64, 2.64, 2.65, 2.65]}, "guest_off_its_site_Å": 0.0, "largest_move_of_a_host_atom_Å": 0.27, "the_cell's_moment_μB": 3, "moment_on_the_guest_μB": 2.16, "highest_filled_orbital": {"eV": -0.07, "percent_on_the_guest": 0}, "lowest_empty_orbital": {"eV": 3.33, "percent_on_the_guest": 71}}, "-2": {"is_settled": false, "nearest_atoms_Å": {"O": [2.02, 2.02, 2.14, 2.14, 2.27, 2.28, 2.87, 2.87]}, "guest_off_its_site_Å": 0.27, "largest_move_of_a_host_atom_Å": 0.31, "the_cell's_moment_μB": 2, "moment_on_the_guest_μB": 1.76, "highest_filled_orbital": {"eV": 0.49, "percent_on_the_guest": 56}, "lowest_empty_orbital": {"eV": 5.81, "percent_on_the_guest": 70}}, "-3": {"is_settled": false, "nearest_atoms_Å": {"O": [1.95, 1.95, 2.05, 2.05], "Zr": [2.96, 2.95, 2.98, 2.98]}, "guest_off_its_site_Å": 1.1, "largest_move_of_a_host_atom_Å": 0.26, "the_cell's_moment_μB": 1, "moment_on_the_guest_μB": 0.94, "highest_filled_orbital": {"eV": 2.49, "percent_on_the_guest": 85}, "lowest_empty_orbital": {"eV": 5.87, "percent_on_the_guest": 2}}, "-4": {"is_settled": false, "nearest_atoms_Å": {"O": [1.95, 1.97, 2.07, 2.08], "Zr": [2.76, 2.85, 2.91, 2.94]}, "guest_off_its_site_Å": 1.13, "largest_move_of_a_host_atom_Å": 0.54, "the_cell's_moment_μB": 2, "moment_on_the_guest_μB": 1.14, "highest_filled_orbital": {"eV": 4.36, "percent_on_the_guest": 14}, "lowest_empty_orbital": {"eV": 5.45, "percent_on_the_guest": 19}}}}, "DD-RSH-CAM": {"moments_and_shares": "Hirshfeld's and Voronoi's, in our DFT code", "nearest_atoms_of_the_replaced_atom_Å": {"O": [2.06, 2.06, 2.06, 2.06, 2.41, 2.41, 2.41, 2.41]}, "by_charge": {"+6": {"is_settled": false, "nearest_atoms_Å": {"O": [1.84, 1.85, 1.9, 1.91, 1.94, 1.97, 2.55, 2.83]}, "guest_off_its_site_Å": 0.59, "largest_move_of_a_host_atom_Å": 1.28, "the_cell's_moment_μB": 2, "moment_on_the_guest_μB": -1.24, "highest_filled_orbital": {"eV": 0.58, "percent_on_the_guest": 6}, "lowest_empty_orbital": {"eV": 3.55, "percent_on_the_guest": 24}}, "+5": {"is_settled": false, "nearest_atoms_Å": {"O": [1.89, 1.91, 1.97, 1.99, 1.99, 2.72, 2.78]}, "guest_off_its_site_Å": 0.56, "largest_move_of_a_host_atom_Å": 1.27, "the_cell's_moment_μB": 5, "moment_on_the_guest_μB": 2.42, "highest_filled_orbital": {"eV": 0.24, "percent_on_the_guest": 1}, "lowest_empty_orbital": {"eV": 3.98, "percent_on_the_guest": 8}}, "+3": {"is_settled": false, "nearest_atoms_Å": {"O": [1.91, 1.92, 1.95, 2.0, 2.29, 2.69, 2.75]}, "guest_off_its_site_Å": 0.42, "largest_move_of_a_host_atom_Å": 1.39, "the_cell's_moment_μB": 3, "moment_on_the_guest_μB": 2.41, "highest_filled_orbital": {"eV": 0.26, "percent_on_the_guest": 1}, "lowest_empty_orbital": {"eV": 5.12, "percent_on_the_guest": 80}}, "+1": {"nearest_atoms_Å": {"O": [2.03, 2.29, 2.73, 2.77, 2.87]}, "guest_off_its_site_Å": 0.26, "largest_move_of_a_host_atom_Å": 1.37, "the_cell's_moment_μB": 3, "moment_on_the_guest_μB": 2.41, "highest_filled_orbital": {"eV": -0.04, "percent_on_the_guest": 0}, "lowest_empty_orbital": {"eV": 5.03, "percent_on_the_guest": 75}}, "-2": {"nearest_atoms_Å": {"O": [2.03, 2.03, 2.14, 2.14, 2.3, 2.3, 2.85, 2.85]}, "guest_off_its_site_Å": 0.25, "largest_move_of_a_host_atom_Å": 0.3, "the_cell's_moment_μB": 2, "moment_on_the_guest_μB": 1.85, "highest_filled_orbital": {"eV": -0.01, "percent_on_the_guest": 7}, "lowest_empty_orbital": {"eV": 6.82, "percent_on_the_guest": 0}}, "-4": {"nearest_atoms_Å": {"O": [1.94, 1.96, 2.07, 2.09], "Zr": [2.83, 2.92, 2.99, 2.99]}, "guest_off_its_site_Å": 0.98, "largest_move_of_a_host_atom_Å": 0.52, "the_cell's_moment_μB": 2, "moment_on_the_guest_μB": 1.56, "highest_filled_orbital": {"eV": 4.49, "percent_on_the_guest": 10}, "lowest_empty_orbital": {"eV": 6.62, "percent_on_the_guest": 1}}}}}, "structure": {"host": {"relaxed_in": "r²SCAN", "relaxed_by": "our DFT code", "origin_choice": 2, "cell": {"a": 3.601, "c": 5.227}, "sites": [["Zr", "2a", 0.75, 0.25, 0.75], ["O", "4d", 0.25, 0.25, 0.0532]], "starting_structure": "a calculated one from the Materials Project"}, "defect_in_r²SCAN": {"supercell_vectors_Å": [[3.601, 7.202, -5.227], [3.601, 7.202, 5.227], [7.202, -3.601, -5.227]], "the_16_nearest_atoms_from_the_guest_by_charge_Å": {"+6, not settled": [["O", -0.25, 1.25, -1.3], ["O", 0.27, 1.42, 1.11], ["O", 1.7, -0.09, -0.65], ["O", 0.46, -1.14, 1.37], ["O", -1.74, -0.15, 0.65], ["O", -0.28, -1.57, -1.04], ["O", 1.37, -0.53, 2.1], ["O", -1.69, -0.22, 2.07], ["Zr", 1.7, 1.55, -2.21], ["Zr", 1.57, -1.96, -2.12], ["Zr", -1.96, 1.73, -2.32], ["Zr", -0.23, 3.54, 0.46], ["Zr", -1.96, -1.99, -2.28], ["Zr", 3.61, -0.14, 0.38], ["O", 1.61, -0.23, -3.28], ["O", 1.53, 3.31, -0.71]], "+5": [["O", -0.25, 1.27, -1.27], ["O", 1.7, -0.09, -0.65], ["O", 0.46, -1.17, 1.33], ["O", -1.75, -0.18, 0.61], ["O", 0.2, 1.43, 1.18], ["O", -0.27, -1.59, -1.08], ["O", 1.34, -0.57, 2.1], ["O", -1.76, -0.29, 2.04], ["Zr", 1.7, 1.52, -2.24], ["Zr", 1.59, -2.0, -2.15], ["Zr", -0.22, 3.36, 0.43], ["Zr", -1.97, 1.7, -2.36], ["Zr", -1.95, -2.03, -2.3], ["Zr", 3.62, -0.19, 0.32], ["O", 1.6, -0.26, -3.28], ["O", 1.55, 3.27, -0.76]], "+4": [["O", 0.01, 1.66, 0.74], ["O", -1.28, -0.32, 1.31], ["O", 0.2, -1.77, -0.56], ["O", 1.05, 0.65, -1.4], ["O", -1.48, 0.14, -1.14], ["O", 1.6, -0.27, 1.12], ["O", 0.27, 1.8, -1.91], ["O", 0.23, -1.86, -2.02], ["Zr", -1.57, 1.63, 2.3], ["Zr", 1.95, 1.55, 2.23], ["Zr", -3.4, -0.27, -0.36], ["Zr", 0.16, 3.5, -0.32], ["Zr", -1.71, -2.02, 2.41], ["Zr", -1.69, 1.57, -2.86], ["Zr", 2.01, -1.97, 2.37], ["O", 0.22, 1.53, 3.34]], "-1": [["O", 1.65, 0.01, -1.0], ["O", -1.65, 0.0, -1.0], ["O", 0.01, -1.66, 0.99], ["O", -0.01, 1.66, 0.99], ["O", 2.05, 0.0, 1.65], ["O", -2.05, 0.0, 1.65], ["O", 0.0, -2.06, -1.66], ["O", 0.0, 2.06, -1.66], ["Zr", 3.53, 0.0, 0.0], ["Zr", -3.53, 0.0, 0.0], ["Zr", 0.0, -3.53, -0.02], ["Zr", 0.0, 3.53, -0.02], ["Zr", -1.82, 1.79, 2.59], ["Zr", 1.82, -1.79, 2.59], ["Zr", 1.8, 1.79, 2.61], ["Zr", -1.8, -1.79, 2.61]], "-2": [["O", 0.01, -1.86, 0.74], ["O", -0.01, 1.86, 0.74], ["O", -1.64, 0.0, -1.35], ["O", 1.64, 0.0, -1.35], ["O", 1.82, 0.0, 1.29], ["O", -1.83, 0.0, 1.29], ["O", 0.02, 2.1, -1.98], ["O", -0.02, -2.1, -1.98], ["Zr", 1.77, 1.82, 2.3], ["Zr", -1.77, -1.82, 2.3], ["Zr", -1.82, 1.8, 2.28], ["Zr", 1.82, -1.8, 2.28], ["Zr", -3.43, 0.01, -0.37], ["Zr", 3.43, 0.0, -0.37], ["Zr", -0.04, -3.56, -0.33], ["Zr", 0.04, 3.56, -0.33]], "-3": [["O", -0.03, 1.91, -0.01], ["O", 0.03, -1.91, -0.01], ["O", 1.96, 0.01, 0.4], ["O", -1.96, -0.02, 0.4], ["Zr", 1.72, 1.82, 1.47], ["Zr", -1.72, -1.82, 1.48], ["Zr", -1.82, 1.8, 1.45], ["Zr", 1.82, -1.8, 1.45], ["O", -1.91, -0.02, -2.4], ["O", 1.92, 0.02, -2.4], ["O", 0.05, -1.86, 2.55], ["O", -0.05, 1.86, 2.55], ["O", 0.01, -2.02, -2.8], ["O", 0.0, 2.02, -2.8], ["O", -1.76, -0.03, 2.98], ["O", 1.76, 0.03, 2.98]], "-4, not settled": [["O", -0.98, -1.03, -1.14], ["O", 1.02, 0.95, 1.18], ["O", 1.07, 1.18, -1.72], ["O", -1.15, -1.02, 1.78], ["Zr", -2.58, -0.83, 0.12], ["Zr", 0.98, 2.6, -0.04], ["Zr", -0.79, 0.81, -2.54], ["Zr", -0.87, 0.86, 2.57], ["O", -2.77, 0.97, 1.1], ["O", -0.82, 2.87, -1.01], ["O", -2.61, 1.03, -1.53], ["O", -0.94, 2.69, 1.57], ["O", 1.01, -2.83, 1.27], ["O", 2.95, -0.87, -1.2], ["O", 0.97, -2.91, -1.56], ["O", 3.0, -0.94, 1.67]]}}}, "notes": {"on all the methods": ["Charges from +6 to −4 were calculated, in a supercell of 60 atoms whose images lie 9.6 Å apart. There, at one mean-value k-point, away from Γ, VASP relaxed 223 defect structures with PBEsol, and then, with r²SCAN, the best at each charge that the defect held. A relaxation stops, often at its first step in the second functional, once it is predicted to gain under 4 meV more in the first or 8 meV in the second (16 after its first step), and that gain is counted. One that runs out of steps may have up to 50 meV left. The size correction (after Kumagai and Oba) uses a static permittivity of 18 to 76 by axis. Of the structures in PBEsol, 92 began from random distortions, at charges of +5, +4, +3, +2, 0, −1, −2, −3 and −4, and one of these came to no usable end. Where PBEsol left other forms near the best there, the lowest few were relaxed in r²SCAN too. Next, 19 in PBEsol began from the best structure of a nearby charge. Last, at +1 and 0, 23 in PBEsol began with two of the host's O atoms joined, which led to a lower state at a charge of +1. That stage, with its finds carried to nearby charges, lowered the first supercell's own state by 3.01 eV at +6, 1.20 eV at +5, 1.33 eV at +4, 0.06 eV at +3 and 0.38 eV at +1. Since the first supercell's size can decide between close structures, one more of them, at a charge of +3, was relaxed in r²SCAN in a larger one too. No clearly lower state came of that.", "Only the nearest neighbours are listed, so longer bonds may be left out.", "Every value leaves out spin–orbit coupling, which in r²SCAN hardly changes the host's gap.", "The host was relaxed with its symmetry kept. On a coarser k-mesh that both codes took, VASP's gap with the supercell's PAW files differs from our DFT code's in HSE06 by +0.002 eV (+0.0%), and in DD-RSH-CAM by +0.007 eV (+0.1%).", "DD-RSH-CAM's share of exact exchange comes from the electronic permittivity in r²SCAN, and wasn't made self-consistent. Fitted to the screening in the random-phase approximation on r²SCAN's bands, its inverse range is 1.49 Å⁻¹.", "The search can still miss a lower structure. In 91 settled defects of a random sample, twelve further random starting structures at each charge that they held lowered the least energy at some Fermi level by over 0.1 eV in 11, in r²SCAN's first supercell. The median of those falls was 0.4 eV (17% of the gap), and the largest 1.9 eV. Counting unstable charges too, 27 of 424 states fell by over 0.1 eV. This record's values include no such further random structures.", "At a charge of +3 and +1, the search's last stage replaced its earlier state, for a gain of under 0.5 eV. That earlier state could still be the lower in a larger supercell or a hybrid.", "To scale any error here, 0.1 eV is 1.8% of this crystal's gap in HSE06. The tests and other runs of ours that the methods' notes cite mostly used earlier builds of the programs."], "on r²SCAN": ["Aligned by the mean electrostatic potential, HSE06's valence-band top lies 0.72 eV below r²SCAN's, and its conduction-band bottom 0.40 eV above r²SCAN's, whose gap is 4.59 eV with the supercell's settings. Unless it is said below, a deep level stays put while those edges move, so its depth changes by that edge's shift.", "With r²SCAN, VASP also relaxed the states that are stable or nearly so in a larger supercell, of 144 atoms whose images lie 12.7 Å apart, and corrected them likewise. That changed their energies by +1.49 eV at +6, +1.19 eV at +5, +0.55 eV at +4, +0.29 eV at +3, +0.04 eV at +2, −0.11 eV at +1, −0.01 eV at 0, +0.08 eV at −1, +0.09 eV at −2, +0.16 eV at −3 and +0.21 eV at −4. The results include those changes, while the structures and the relaxation that follows a capture are the first cell's. Any other charge takes the change of the nearest one that was repeated. Counting from the valence-band top, the first cell alone gave (+6/+5) at 0.99 eV; (+5/+4) at 1.57 eV; (+4/−1) at 1.65 eV; (−1/−2) at 2.30 eV; (−2/−3) at 4.77 eV; (−3/−4) at 5.14 eV. Not all of that is settled. A still larger cell might move (+6/+5) and (+5/+4) by up to as much again, either way.", "The level (+4/−1) takes more than one electron at once (negative U), and there the charge +3 lies 0.21 eV higher, +2 lies 0.11 eV higher, +1 lies 0.08 eV higher and 0 lies 0.04 eV higher.", "At a charge of −2, with two unpaired electrons and 86% of the atoms' spin on one Ni, it has 6 O at 2.00 to 2.24 Å, where Zr had 8 O at 2.07 to 2.40 Å (of which 2 O are now 2.89 Å away), and lies 0.3 Å off the site. At a charge of −3, with one unpaired electron and 83% of the atoms' spin on one Ni, it has 4 O at 1.91 to 2.00 Å, where Zr had 8 O at 2.07 to 2.40 Å (of which 4 O are now 3.07 to 3.45 Å away), and lies 1.2 Å off the site. At a charge of −1, with three unpaired electrons and 70% of the atoms' spin on one Ni, it has 4 O at 1.93 Å, where Zr had 8 O at 2.07 to 2.40 Å (of which 4 O are now 2.64 Å away). At a charge of −4, it has 4 O at 1.83 to 2.35 Å, where Zr had 8 O at 2.07 to 2.40 Å (of which 4 O are now 3.27 to 3.56 Å away), and lies 1.4 Å off the site.", "At a charge of +2 it or the atoms near it can rearrange, but the best such structure that was found misses being stable by 0.11 eV where it comes nearest: it has 6 O at 1.82 to 1.96 Å, where Zr had 8 O at 2.07 to 2.40 Å (of which 2 O are now 3.02 to 3.11 Å away), and lies 0.7 Å off the site, and one O atom has moved 1.2 Å off its site, and two O have formed a bond of 1.46 Å.", "At a charge of −1 the defect can capture an electron from the conduction-band bottom, which frees 3.40 eV. The atoms then move, by 4.2 amu^½ Å in mass-weighted distance, and give 1.00 eV to phonons, so the emission peaks at 2.40 eV. Of that relaxation, 0.34 eV is the correction for the cell's size, mostly for the ions' polarisation beyond it. The motion and its forces are only those within the cell. By the forces that set off that motion, the phonons' mean energy is 54 meV, and so the Huang–Rhys factor is 18. That makes the band 0.55 eV wide at half its height in the cold, and 0.62 eV at 300 K. The two states' parabolas cross 1.4 eV up, which is the classical barrier to capture without light. Any error in HSE06's gap passes into these energies. Stiff modes rule the phonons' mean energy, so the Huang–Rhys factor is a lower bound. This isn't the light of a transition within Ni's own d or f shells, which wasn't calculated. In our tests of an earlier version of this method in GaN, emission peaks were 0.15 to 0.9 eV too low, or 4 to 26% of its gap.", "Where Ni has a partly filled d or f shell, its levels are less sure, since r²SCAN misplaces such a shell. The spin isn't settled, since in the first supercell, with two unpaired electrons the charge of −4 lies only about 0.14 eV higher than with none. At a charge of +6 the correction for the cell's size is −1.1 eV. It takes the charge as a point, and hasn't been tested here at so high a charge, so what rests on that state is less sure than usual. The search stops at a charge of +6, though the defect may have more electrons to lose. So a level may be missing, and the formation energy too high where the Fermi level is low. The search stops at a charge of −4, though the defect may have room for more electrons. So a level may be missing, and the formation energy too high where the Fermi level is high.", "At a charge of +6 the last hole lies on the host, is repelled by the defect, and is bound by less than the valence-band top moves from r²SCAN to HSE06, so that charge isn't counted. Whether a charge more positive than +5 is stable isn't known, since that turns on an energy that this method can't give.", "These numbers aren't settled, and are only for information. With the Fermi level at the valence-band top, the formation energy came out at −4.97 eV at a charge of +6. Counted from the valence-band top, the runs put the level (+6/+5) at 0.69 eV.", "O₂ is taken as no richer than at 1000 K and 1 bar, and all else is at 0 K. With the Fermi level less than 0.86 eV above the valence-band top, or less than 2.34 eV below the conduction-band bottom, its energy is below zero, so it would form until it had pushed the Fermi level back.", "Its structure at a charge of +5 isn't described here, and may differ by bonds that are broken or made. HSE06 often makes so wide a gap too narrow, by a few tenths of an eV or, in the widest, by over 2 eV, so levels may lie further from one edge or both than is given, and one just inside the true gap may be missed. The edges' error also passes into the formation energies of charged states, and of those with a shallow or localised carrier.", "At a charge of +5 or +4, some of the holes are in a bond between the host's own O atoms. In r²SCAN the lowest such bond that we found in the perfect crystal, calculated likewise, has its own level (+2/0) 1.22 eV above the valence-band top. To move two of the defect's holes into one far away would cost 0.78 eV at +4. The perfect crystal wasn't tried with several such bonds, which may attract each other, so a level at which a second one forms may still be the host's.", "The chemical potentials rest on energies at 0 K in r²SCAN, by our DFT code, of the elements, the host and any competing phases, each relaxed within its symmetry and searched for lower magnetic states in small cells. Those phases were picked from lists of known and predicted crystals by earlier calculations and learned potentials' estimates, so one may have been missed. Unmeasured cells that seem to be only the host with a little of the guest weren't counted."], "on HSE06": ["Our DFT code then relaxed the perfect cell and 23 of the defect's structures in HSE06, on the same lattice. The perfect cell's atoms moved by up to 0.02 Å, which gained 0.02 eV, and the defect's structures were given the same moves beforehand. The valence-band top and the gap of 5.71 eV are HSE06's by our DFT code for the crystal's own cell, whose atoms were relaxed likewise, but on a k-mesh and with its symmetry kept. That hardly changed the gap.", "A charge of +6 isn't counted, since in r²SCAN the last carrier at +6 lies on the host, and is repelled by the defect.", "At each structure's end our DFT code searched for a lower electronic state, with the net spin free. The atoms were held in that search, so it can miss a state that is lower only once they have moved. For the states that count it found none more than 0.03 eV lower.", "At a charge of +6 the defect was also relaxed from the structure and spin that it has in DD-RSH-CAM, which gave no clearly lower state that it holds tightly. At a charge of +5 the defect was also relaxed from the structure and spin that it has in DD-RSH-CAM, which gave no clearly lower state that it holds tightly. At a charge of +4 the defect was also relaxed from the structure and spin that it has in DD-RSH-CAM, which gave no clearly lower state that it holds tightly. At a charge of +3 the defect was also relaxed from the structure and spin that it has in DD-RSH-CAM, which gave no clearly lower state that it holds tightly. At a charge of −4 the defect was also relaxed from the structure and spin that it has in DD-RSH-CAM, which gave no clearly lower state that it holds tightly.", "With r²SCAN, VASP also relaxed the states that are stable or nearly so in a larger supercell, of 144 atoms whose images lie 12.7 Å apart, and corrected them likewise. That changed their energies by +1.49 eV at +6, +1.19 eV at +5, +0.55 eV at +4, +0.29 eV at +3, +0.04 eV at +2, −0.11 eV at +1, −0.01 eV at 0, +0.08 eV at −1, +0.09 eV at −2, +0.16 eV at −3 and +0.21 eV at −4. HSE06 wasn't run in that cell, and its energies at those charges are given the same changes. A still larger cell might move a level by up to as much again, either way. Any other charge takes the change of the nearest one that was repeated.", "As the Fermi level rises through the gap, the defect's charge seems to go from +6 to +4, then +3, then +1, then −1, then −2, then −3, then −4. (+6/+4) isn't settled, and came out 0.89 eV above the valence-band top and 4.82 eV below the conduction-band bottom. It takes more than one electron at once, but there the charge +5 lies 0.00 eV higher, so near that a negative U isn't shown. (+4/+3) lies 1.23 eV above the valence-band top and 4.48 eV below the conduction-band bottom. (+3/+1) lies 1.56 eV above the valence-band top and 4.14 eV below the conduction-band bottom. It takes more than one electron at once (negative U), and there the charge +2 lies 0.57 eV higher. (+1/−1) lies 1.63 eV above the valence-band top and 4.08 eV below the conduction-band bottom. It takes more than one electron at once (negative U), and there the charge 0 lies 0.84 eV higher. (−1/−2) lies 1.90 eV above the valence-band top and 3.81 eV below the conduction-band bottom. (−2/−3) lies 5.00 eV above the valence-band top and 0.71 eV below the conduction-band bottom. (−3/−4) lies 5.34 eV above the valence-band top and 0.37 eV below the conduction-band bottom.", "Counting from the valence-band top, the study from r²SCAN's energies, in the same gap, has (+6/+5) at 0.69 eV; (+5/+4) at 0.93 eV; (+4/−1) at 1.55 eV; (−1/−2) at 2.31 eV; (−2/−3) at 4.84 eV; (−3/−4) at 5.19 eV. Not all of that study's levels are settled.", "At a charge of −2, with two unpaired electrons and 88% of the atoms' spin on one Ni, it has 6 O at 2.02 to 2.28 Å, where Zr had 8 O at 2.07 to 2.41 Å (of which 2 O are now 2.87 Å away), and lies 0.3 Å off the site. At a charge of −1, with three unpaired electrons and 72% of the atoms' spin on one Ni, it has 4 O at 1.91 Å, where Zr had 8 O at 2.07 to 2.41 Å (of which 4 O are now 2.65 Å away). At a charge of −3, with one unpaired electron and 86% of the atoms' spin on one Ni, it has 4 O at 1.95 to 2.05 Å, where Zr had 8 O at 2.07 to 2.41 Å (of which 4 O are now 3.04 to 3.40 Å away), and lies 1.1 Å off the site. At a charge of −4, with two unpaired electrons and 57% of the atoms' spin on one Ni, it has 4 O at 1.95 to 2.08 Å, where Zr had 8 O at 2.07 to 2.41 Å (of which 4 O are now 3.17 to 3.58 Å away), and lies 1.1 Å off the site.", "The defect's own relaxation in HSE06 gained 0.22 eV at +6, 0.14 eV at +5, 0.11 eV at +4, 0.12 eV at +3, 0.07 eV at +2, 0.06 eV at +1, 0.03 eV at 0, 0.01 eV at −1, 0.03 eV at −2, 0.05 eV at −3 and 0.04 eV at −4.", "At a charge of −1 the defect can capture an electron from the conduction-band bottom, which frees 3.81 eV. The atoms then move, by 4.0 amu^½ Å in mass-weighted distance, and give 1.22 eV to phonons, so the emission peaks at 2.59 eV. Of that relaxation, 0.37 eV is the correction for the cell's size, mostly for the ions' polarisation beyond it. The motion and its forces are only those within the cell. By the forces that set off that motion, the phonons' mean energy is 62 meV, and so the Huang–Rhys factor is 20. That makes the band 0.65 eV wide at half its height in the cold, and 0.71 eV at 300 K. The two states' parabolas cross 1.4 eV up, which is the classical barrier to capture without light. Any error in HSE06's gap passes into these energies. Stiff modes rule the phonons' mean energy, so the Huang–Rhys factor is a lower bound. This isn't the light of a transition within Ni's own d or f shells, which wasn't calculated. This hybrid's light, as it's calculated here, wasn't checked against measurement.", "Where Ni has a partly filled d or f shell, its levels are less sure, since its starting structures and spins come from semilocal functionals, and a hybrid too can misplace such a shell. At a charge of +6 the correction for the cell's size is −0.5 eV. It takes the charge as a point, and hasn't been tested here at so high a charge, so what rests on that state is less sure than usual. The search stops at a charge of +6, though the defect may have more electrons to lose. So a level may be missing where the Fermi level is low. The search stops at a charge of −4, though the defect may have room for more electrons. So a level may be missing where the Fermi level is high.", "HSE06 often makes so wide a gap too narrow, by a few tenths of an eV or, in the widest, by over 2 eV, so levels may lie further from one edge or both than is given, and one just inside the true gap may be missed.", "The search can miss holes that are trapped on separate anions, and the hybrid was given a further start for them only where its notes say so, on one choice of atoms. So a state with several holes may lie lower than any here, by some tenths of an eV or more, which would move or add levels on the valence band's side.", "At a charge of +4 or +3, some of the holes are in a bond between the host's own O atoms. In HSE06 the lowest such bond that we found in the perfect crystal, calculated likewise, has its own level (+2/0) 1.36 eV above the valence-band top. To move two of the defect's holes into one far away would cost 0.65 eV at +4 and 0.41 eV at +3. The perfect crystal wasn't tried with several such bonds, which may attract each other, so a level at which a second one forms may still be the host's."], "on DD-RSH-CAM": ["Our DFT code then relaxed the perfect cell and 23 of the defect's structures in DD-RSH-CAM, on the same lattice. The perfect cell's atoms moved by up to 0.03 Å, which gained 0.08 eV, and the defect's structures were given the same moves beforehand. The valence-band top and the gap of 6.64 eV are DD-RSH-CAM's by our DFT code for the crystal's own cell, whose atoms were relaxed likewise, but on a k-mesh and with its symmetry kept. That widened the gap by 0.03 eV. DD-RSH-CAM's share of exact exchange falls from 100% at short range to 20% at long range, which is the inverse of the crystal's electronic permittivity, and is half way between at 0.3 Å. Where a band edge is made of d levels whose shell isn't full, DD-RSH-CAM's gap can be far too wide: by 1 to 3 eV in the monoxides from MnO to NiO (Liu et al., 2020, J. Phys.: Condens. Matter 32, 015502). In our tests it is 0.7 eV too wide in TiO₂, whose shell is empty, and in LiCoO₂, whose cobalt has no moment, it is 6.5 eV where HSE06 gives 4.2.", "A charge of +6 isn't counted, since in r²SCAN the last carrier at +6 lies on the host, and is repelled by the defect.", "At a charge of +3, some of the holes are in a bond between the host's own O atoms. In DD-RSH-CAM the lowest such bond that we found in the perfect crystal, calculated likewise, has its own level (+2/0) 1.98 eV above the valence-band top. The defect's state in DD-RSH-CAM lies only 0.12 eV lower than it would with such holes in such bonds far away, so they are taken as the host's, and that method counts no charge from +3 up. Whether a charge more positive than +1 is stable isn't known.", "At each structure's end our DFT code searched for a lower electronic state, with the net spin free. The atoms were held in that search, so it can miss a state that is lower only once they have moved. At a charge of +5 the state that counts is that search's, with five unpaired electrons, and lies 0.38 eV below the state with one unpaired electron from which the search began, which is part of its gain on relaxing. At a charge of +4 the state that counts is that search's, with opposed moments and no net spin, and lies 0.67 eV below the state with no net spin from which the search began, which is part of its gain on relaxing. At a charge of +3 the state that counts is that search's, with three unpaired electrons, and lies 0.38 eV below the state with one unpaired electron from which the search began, which is part of its gain on relaxing. At a charge of +2 the state that counts is that search's, with four unpaired electrons, and lies 0.04 eV below the state with two unpaired electrons from which the search began, which is part of its gain on relaxing. At a charge of 0 the state that counts is that search's, with four unpaired electrons, and lies 0.04 eV below the state with two unpaired electrons from which the search began, which is part of its gain on relaxing.", "At a charge of +6 the defect was also relaxed from the structure and spin that it has in HSE06, which gave no clearly lower state that it holds tightly. At a charge of +5 the defect was also relaxed from the structure and spin that it has in HSE06, which gave no clearly lower state that it holds tightly. At a charge of +4 the defect was also relaxed from the structure and spin that it has in HSE06, which gave no clearly lower state that it holds tightly. At a charge of +3 the defect was also relaxed from the structure and spin that it has in HSE06, which gave the state that counts, whose gain on relaxing is from there. At a charge of −4 the defect was also relaxed from the structure and spin that it has in HSE06, which gave no clearly lower state that it holds tightly.", "With r²SCAN, VASP also relaxed the states that are stable or nearly so in a larger supercell, of 144 atoms whose images lie 12.7 Å apart, and corrected them likewise. That changed their energies by +1.49 eV at +6, +1.19 eV at +5, +0.55 eV at +4, +0.29 eV at +3, +0.04 eV at +2, −0.11 eV at +1, −0.01 eV at 0, +0.08 eV at −1, +0.09 eV at −2, +0.16 eV at −3 and +0.21 eV at −4. DD-RSH-CAM wasn't run in that cell, and its energies at those charges are given the same changes. A still larger cell might move a level by up to as much again, either way. Any other charge takes the change of the nearest one that was repeated.", "As the Fermi level rises through the gap, the defect's charge seems to go from +6 to +5, then +3, then +1, then −2, then −4. (+6/+5) isn't settled, and came out 1.00 eV above the valence-band top and 5.64 eV below the conduction-band bottom. (+5/+3) isn't settled, and came out 1.43 eV above the valence-band top and 5.20 eV below the conduction-band bottom. It takes more than one electron at once (negative U), and there the charge +4 lies 0.30 eV higher. (+3/+1) isn't settled, and came out 2.04 eV above the valence-band top and 4.60 eV below the conduction-band bottom. It takes more than one electron at once (negative U), and there the charge +2 lies 0.89 eV higher. (+1/−2) lies 2.22 eV above the valence-band top and 4.42 eV below the conduction-band bottom. It takes more than one electron at once (negative U), and there the charge 0 lies 0.56 eV higher and −1 lies 0.01 eV higher. (−2/−4) lies 6.20 eV above the valence-band top and 0.44 eV below the conduction-band bottom. It takes more than one electron at once (negative U), and there the charge −3 lies 0.55 eV higher.", "Counting from the valence-band top, the study from r²SCAN's energies, in HSE06's gap of 5.7 eV, has (+6/+5) at 0.69 eV; (+5/+4) at 0.93 eV; (+4/−1) at 1.55 eV; (−1/−2) at 2.31 eV; (−2/−3) at 4.84 eV; (−3/−4) at 5.19 eV. That puts (+6/+5) 5.02 eV, (+5/+4) 4.78 eV, (+4/−1) 4.15 eV, (−1/−2) 3.40 eV, (−2/−3) 0.87 eV and (−3/−4) 0.52 eV below HSE06's conduction-band bottom. Not all of that study's levels are settled.", "At a charge of −2, with two unpaired electrons and 92% of the atoms' spin on one Ni, it has 6 O at 2.03 to 2.30 Å, where Zr had 8 O at 2.06 to 2.42 Å (of which 2 O are now 2.85 Å away), and lies 0.3 Å off the site. At a charge of −4, with two unpaired electrons and 78% of the atoms' spin on one Ni, it has 4 O at 1.94 to 2.09 Å, where Zr had 8 O at 2.06 to 2.42 Å (of which 4 O are now 3.02 to 3.47 Å away), and lies 1.0 Å off the site.", "The defect's own relaxation in DD-RSH-CAM gained 0.51 eV at +6, 1.24 eV at +5, 0.91 eV at +4, 0.41 eV at +3, 1.06 eV at +2, 0.10 eV at +1, 1.12 eV at 0, 0.02 eV at −1, 0.07 eV at −2, 0.16 eV at −3 and 0.20 eV at −4.", "The following capture's numbers are only for information, and aren't settled, since one of its two states isn't counted as stable. At a charge of −1 the defect can capture an electron from the conduction-band bottom, which frees 4.42 eV. The atoms then move, by 4.0 amu^½ Å in mass-weighted distance, and give 1.48 eV to phonons, so the emission peaks at 2.95 eV. Of that relaxation, 0.39 eV is the correction for the cell's size, mostly for the ions' polarisation beyond it. The motion and its forces are only those within the cell. By the forces that set off that motion, the phonons' mean energy is 67 meV, and so the Huang–Rhys factor is 22. That makes the band 0.74 eV wide at half its height in the cold, and 0.80 eV at 300 K. The two states' parabolas cross 1.5 eV up, which is the classical barrier to capture without light. Any error in DD-RSH-CAM's gap passes into these energies. This capture is at the level (−1/−2), 2.21 eV above the valence-band top and 4.42 eV below the conduction-band bottom. That isn't among the levels above, since the state at a charge of −1 misses being stable by 0.01 eV where it comes nearest. In that state, with three unpaired electrons and 81% of the atoms' spin on one Ni, it has 4 O at 1.90 Å, where Zr had 8 O at 2.06 to 2.42 Å (of which 4 O are now 2.65 Å away).", "Where Ni has a partly filled d or f shell, its levels are less sure, since its starting structures and spins come from semilocal functionals, and a hybrid too can misplace such a shell. At a charge of +6 the correction for the cell's size is −0.4 eV. It takes the charge as a point, and hasn't been tested here at so high a charge, so what rests on that state is less sure than usual. The search stops at a charge of +6, though the defect may have more electrons to lose. So a level may be missing where the Fermi level is low. The search stops at a charge of −4, though the defect may have room for more electrons. So a level may be missing where the Fermi level is high.", "The search can miss holes that are trapped on separate anions, and the hybrid was given a further start for them only where its notes say so, on one choice of atoms. So a state with several holes may lie lower than any here, by some tenths of an eV or more, which would move or add levels on the valence band's side."]}, "run_times": ["HSE06 single point, with a search for lower states, in our DFT code (60 atoms): 11 s on one H200.", "HSE06 relaxation, with a search for lower states, in our DFT code (60 atoms): 10 s on one H200.", "HSE06 band edges of the host in our DFT code (6 atoms): 7 s on 16 vCPUs (AMD EPYC).", "HSE06 relaxation of the host's own cell in our DFT code (6 atoms): 18 s on 8 vCPUs (AMD EPYC).", "HSE06 band edges of the host in our DFT code (6 atoms): 16 s on 8 vCPUs (AMD EPYC).", "HSE06 relaxation, with a search for lower states, in our DFT code, 23 runs (60 atoms): 617 to 6,725 s each on 8 vCPUs (AMD EPYC, Intel Xeon).", "DD-RSH-CAM single point, with a search for lower states, in our DFT code (60 atoms): 29 s on one H200.", "DD-RSH-CAM relaxation, with a search for lower states, in our DFT code (60 atoms): 12 s on one H200.", "DD-RSH-CAM band edges of the host in our DFT code (6 atoms): 8 s on 16 vCPUs (AMD EPYC).", "DD-RSH-CAM relaxation of the host's own cell in our DFT code (6 atoms): 31 s on 8 vCPUs (Intel Xeon).", "DD-RSH-CAM band edges of the host in our DFT code (6 atoms): 13 s on 8 vCPUs (AMD EPYC).", "DD-RSH-CAM relaxation, with a search for lower states, in our DFT code, 24 runs (60 atoms): 1,419 to 19,595 s each on 8 vCPUs (Intel Xeon).", "HSE06 single point, with a search for lower states, in our DFT code (60 atoms): 1,298 s on 8 vCPUs (Intel Xeon).", "DD-RSH-CAM single point, with a search for lower states, in our DFT code (60 atoms): 1,430 s on 8 vCPUs (Intel Xeon).", "HSE06 single point of a reference in our DFT code, 2 runs (1 to 2 atoms): 41 to 104 s each on 8 vCPUs (AMD EPYC).", "r²SCAN single point, with a search for lower states, in our DFT code, 8 runs (60 atoms): 29 to 146 s each on 8 vCPUs (AMD EPYC, Intel Xeon).", "r²SCAN single point of a reference in our DFT code, 2 runs (1 to 2 atoms): 5 to 8 s each on 8 vCPUs (AMD EPYC).", "G₀W₀ of the host in our DFT code (6 atoms): 6 s on 16 vCPUs (AMD EPYC).", "G₀W₀ of a doped supercell in our DFT code, 2 runs (60 atoms): 60 s each on 16 vCPUs (Intel Xeon)."]}